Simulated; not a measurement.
{"film": "amorphous In–Ga oxide (In:Ga = 2:1)", "defect": "an oxygen vacancy", "method": "Plane-wave PAW DFT in VASP 6.6.1, with the potentials In_d, Ga_d_GW, Zn, O and H, at 450 eV, in a periodic amorphous cell of about 72 metal atoms, made self-consistent at the one k-point (¼, ¼, ¼). Each run begins with a rough one in PBEsol, which in a charged cell gives a BRMIX warning, as it starts from neutral atoms. Every run is a single point at a structure that r²SCAN relaxed in our DFT code, in a cell that a learned potential had quenched. A defect's structure is a minimum from a search about one site. It needn't be the lowest there, nor its charge the stable one. The cell has one defect for about 100 O, and a uniform background cancels any charge. Its O are matched to the perfect film's by the least movement, which also names any vacant site, and a distance from the defect is from the nearest of that site and its H. r²SCAN and LAK are meta-GGAs, and HSE06 is a screened hybrid. A quadrupole coupling, as NMR sees it, is C_Q = eQV_zz/h, where V_zz is the largest principal value in size of the electric field gradient at the nucleus, with the atoms at rest and no spin. η is that tensor's asymmetry, from 0 to 1, and near 1 the sign of C_Q means little. Q is 2.85783 for ²H, −25.58 for ¹⁷O, 772 for ¹¹⁵In, 107 for ⁷¹Ga and 122 for ⁶⁷Zn, in mb (Pyykkö, Mol. Phys. 116, 1328, 2018), the last good to 8%. The cores are frozen, so their polarisation is left out. The atoms described are any H, any hydroxyl's O, the nearest metal to any H on metal and, where electrons are trapped, the nearby metal or pair of metals whose spheres gain most s electrons in r²SCAN. Beside an H, those must also match the metals that hold the electrons in our DFT code. If that leaves no O or no metal, the most changed one is added, which is that within 4 Å whose 1s level the defect moves most, up or down. In, Ga and Zn count as bonded to O within 2.65, 2.35 and 2.5 Å, and to H within 2.45, 2.2 and 2.25, and H to O within 1.3.", "film's_making": "The film is modelled by 8 cubic, periodic and stoichiometric cells of 180 atoms, with no surface and no hydrogen of their own. A learned potential cooled each from a melt, at 10 K/ps from 1,900 to 700 K, at no pressure. r²SCAN relaxed the cells to zero pressure, though a cube keeps a shear stress of about 1 GPa, and aged them: it put a vacancy (neutral, and +2) or a proton at each O, or a hydride beside each metal atom, relaxed, undid that and relaxed again, and kept any form that was over 0.04 eV lower with no O–O or metal–metal bond. A wider search can still find lower ones. A sputtered or ALD film isn't made so, and its structure may differ.", "known_errors": "Against PySCF's r²SCAN with all electrons in 11 small molecules, the gradients at In, Ga and Zn were on average 10 to 12% too small with the usual potentials, and 2 to 4% with semicore ones, which free the next s and p shells. With either they were about 4% too small at O, and 3% too large at H. In four cells of amorphous InGaZnO₄, semicore potentials raised In's by 10%, Ga's by 9% and Zn's by 4%. No value here is corrected for that. In five defects' cells with the usual potentials, a cutoff of 600 eV or four k-points moved an element's in r²SCAN by under 1% on average. No larger cell was tried, and no second code has repeated a film.", "lab_check": "Against seven measured couplings of Zn, Ga and O in crystalline oxides and hydroxides, r²SCAN's median miss was 20%, which misses our bar of 15%, LAK's 20% and HSE06's 18%. r²SCAN's were 20 to 26% too small at three Ga, 43% at the one Zn, and up to 17% too large at three O. With semicore potentials, which we tried afterwards, its median miss was 18%. We found none at In or H, or in a film.", "series": "Quadrupole couplings: oxygen vacancies in amorphous In–Ga oxide (In:Ga = 2:1)", "cell": {"name": "cell 2, site 149", "atoms_with_no_defect": "In48 Ga24 O108", "side_Å": 13.15, "film's_density_g/cm³": 6.44}, "charge": "+2", "metals_about_the_vacant_site_in_the_perfect_film": "In3Ga", "atoms_within_4_Å_of_the_defect_or_described_below,_by_their_numbers_in_this_cell,_xyz_in_Å": "the vacant site: 0.00 0.00 0.00; O 84: 0.14 1.34 1.30; Ga 68: 1.80 0.41 0.98; In 7: -1.16 -0.34 1.79; O 95: -0.47 1.11 -1.91; In 32: 0.04 2.53 -0.42; In 10: -0.09 -0.84 -2.47; O 100: 2.35 -1.18 0.23; O 82: 0.93 -0.86 2.32; O 73: 2.19 1.81 -0.40; O 143: -2.95 -0.26 0.72; O 142: 1.96 -0.60 -2.48; Ga 70: 1.55 -2.48 1.57; O 75: -2.08 -1.57 -2.12; O 161: -2.19 2.58 0.41; O 170: 0.58 -3.36 0.25; O 114: -1.61 -2.50 1.88; O 105: 2.93 1.16 2.27; Ga 57: 3.25 -1.62 -1.41; In 30: 2.91 1.31 -2.36", "nuclei": [{"nucleus": "¹⁷O of atom 84", "is": "the most changed O within 4 Å", "neighbours_(and_how_many_O_each_metal_has)": "Ga at 1.93 Å (5 O), In at 2.11 Å (6 O), In at 2.18 Å (5 O)", "from_the_defect_Å": 1.87, "in_the_perfect_film": "Ga at 2.13 Å (6 O), In at 2.14 Å (6 O), In at 2.18 Å (7 O), In at 2.23 Å (6 O)", "moved_from_there_Å": 0.8, "in_the_perfect_film_in_r²SCAN": {"C_Q_MHz": 2.7, "η": 0.08}, "C_Q_MHz": {"r²SCAN": 2.45, "LAK": 2.37, "HSE06": 2.56}, "η": {"r²SCAN": 0.45, "LAK": 0.41, "HSE06": 0.47}}, {"nucleus": "¹¹⁵In of atom 10", "is": "the most changed metal within 4 Å", "neighbours": "O at 2.06, 2.07, 2.15, 2.21 and 2.38 Å; nearest metal In at 3.19 Å", "from_the_defect_Å": 2.61, "in_the_perfect_film": "O at 2.09, 2.09, 2.11, 2.13 and 2.52 Å; nearest metal In at 3.39 Å", "moved_from_there_Å": 0.49, "in_the_perfect_film_in_r²SCAN": {"C_Q_MHz": -218, "η": 0.8}, "C_Q_MHz": {"r²SCAN": 368, "LAK": 361, "HSE06": 387}, "η": {"r²SCAN": 0.31, "LAK": 0.31, "HSE06": 0.3}}], "other_atoms_within_4_Å": {"columns": "the atom (and its neighbours), its distance from the defect in Å, C_Q in MHz in the perfect film in r²SCAN, the same here in r²SCAN, LAK and HSE06, and η here in r²SCAN", "rows": ["Ga 68 (5 O, was 6 O) 2.09 8.7 -16.2 -16.4 -17.1 0.15", "In 7 (5 O) 2.16 290 208 204 218 0.23", "O 95 (In3) 2.26 4.31 5.91 5.50 6.19 0.68", "In 32 (6 O, was 7 O) 2.57 -184 269 268 281 0.26", "O 100 (Ga3) 2.64 5.03 4.79 4.43 5.03 0.51", "O 82 (In2Ga2) 2.64 1.77 2.01 1.93 2.08 0.49", "O 73 (In3Ga) 2.87 -1.65 -1.54 -1.42 -1.64 0.50", "O 143 (In3Ga) 3.05 3.38 4.10 3.93 4.18 0.28", "O 142 (In3Ga) 3.22 3.50 3.27 3.12 3.38 0.88", "Ga 70 (5 O) 3.32 9.1 -9.5 -9.6 -9.7 0.68", "O 75 (In4, was In3) 3.36 -3.04 -1.69 -1.58 -1.78 0.05", "O 161 (In3) 3.41 5.23 5.42 5.10 5.65 0.51", "O 170 (In2Ga) 3.42 3.10 3.08 2.76 3.32 0.65", "O 114 (In4) 3.52 2.60 2.88 2.70 3.01 0.12", "O 105 (InGa2) 3.88 3.30 4.13 3.88 4.30 0.62", "Ga 57 (5 O) 3.89 9.5 11.8 11.8 12.2 0.48", "In 30 (5 O) 3.97 203 148 147 155 0.24"]}, "run_times": ["r²SCAN ground state, with core levels and field gradients, in VASP, 2 runs (179 to 180 atoms): 751 to 943 s each on 16 vCPUs (AMD EPYC).", "LAK ground state, with core levels and field gradients, in VASP (179 atoms): 886 s on 16 vCPUs (Intel Xeon).", "HSE06 ground state, with core levels and field gradients, in VASP (179 atoms): 3,129 s on 16 vCPUs (Intel Xeon)."]}